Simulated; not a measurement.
{"formula": "MoMn3B4", "space_group": "Pm", "property": "magnetic moments under pressure", "method": {"name": "r²SCAN, from cells of slightly less and more volume with the shape and atoms relaxed, at 0 K", "program": "dft", "known_error": "In our tests of r²SCAN on three strongly magnetic metals, the net moment's fall with pressure was within 12% of the measured one in two of them, but three times too small in YFe₂, and in 29 crystals whose d ln m/d ln V was 1 or more, another meta-GGA found no magnetic order in half, and typically differed by a factor of two in the rest."}, "notes": ["r²SCAN can give V, Cr or Mn moments that are too large, or that the real metal lacks, and may then make it far too soft. In one test, on ten metals in which a third or more of the atoms were of those elements and had at least 1 μB, three bulk moduli were 24 to 43% below the measured ones, and the rest within 18%.", "The remaining notes are on the crystal's structure and ground state.", "r²SCAN can give a metal moments that are too large, or that the real one lacks, and can choose the wrong order."], "structure": {"cell": {"a": 4.282, "b": 2.997, "c": 5.646, "beta": 90.41}, "sites": [["Mo", "1a", 0, 0, 0], ["Mn", "1a", 0.2506, 0, 0.4988], ["Mn", "1b", 0.4945, 0.5, 0.1519], ["Mn", "1b", 0.7502, 0.5, 0.6471], ["B", "1a", 0.4929, 0, 0.8508], ["B", "1a", 0.7573, 0, 0.3647], ["B", "1b", 0.2785, 0.5, 0.783], ["B", "1b", 0.9784, 0.5, 0.3025]], "relaxed_in": "r²SCAN", "starting_structure": "a calculated one, made by putting other elements into a structure from the Materials Project or the Crystallography Open Database and relaxing it with the learned potential PET-OMat"}, "values": {"log_moment_slope_with_log_volume": 1.31, "hydrostatic_bulk_modulus_GPa": 239}, "ground_state": {"method": "r²SCAN", "program": "dft", "energy_above_hull_meV_per_atom": 24, "magnetic_order": "ferromagnetic"}, "notes_on_the_results": {"notes": ["With 2% less and more volume (steps of 0.02 in ln V), and the shape and atoms relaxed, in the same magnetic order, the pressure changes by +5.05 and −4.51 GPa, which is a bulk modulus of 239 GPa. Each 1% of volume changes a by 0.33%, b by 0.27% and c by 0.40%, and the angles too.", "The integral of the spin density's size, which is 1.11 μB per atom, changes by −2.55% when squeezed and by +2.71% when stretched, so d ln m/d ln V is 1.31. The net moment changes by −0.112 and +0.121 μB per formula unit."]}, "run_times": {"this_property": ["r²SCAN relaxation in a fixed cell, 7 runs (8 atoms, 1,152 k-points, spin-polarised): from 34 s (3 steps) to 57 s (4 steps) on 16 vCPUs (Intel Xeon), summing to 5.1 min."]}}